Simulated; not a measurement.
{"formula": "LaAg2Sn", "space_group": "Fm-3m", "property": "relaxed structure and formation energy", "method": {"name": "r²SCAN", "program": "dft", "known_error": "On alloys and other crystals with few anions or none in our tests, it missed measured formation enthalpies by 0.05 eV per atom and volumes by 1.5% on average. Its competing phases and elements may have used any of our builds. Put on one zero, their energies agreed within 0.13 meV per atom in nine of ten, but about one magnetic run in fifty ended in another state."}, "notes": ["A learned potential took the relaxation's first steps, and DFT finished it. No distortion of lower symmetry was looked for, except any that an order of spins or orbitals brings, so the crystal may be unstable against one.", "The values with spin–orbit coupling rest on a further run, with no atom moved. All the others leave it out.", "The hull is built from a list of measured and predicted phases of these elements, in the same method. Most of those were relaxed by a learned potential and then loosely by DFT, which in a few left the potential's cell as it was.", "In our tests the cohesive energies of 22 transition metals missed by 0.4 eV per atom on average, and a compound carries its elements' errors in proportion.", "The states at the Fermi level are averaged over about 0.1 eV.", "The formation energy is relative to double hcp La, fcc Ag and grey Sn.", "Our list of phases has no other structure of this formula, so none was compared.", "The relaxed crystal is itself among the listed phases, one from the Materials Project.", "r²SCAN puts grey tin, the reference for Sn, about 0.1 eV per atom too far below white tin, the metal (against the real difference in Mehl et al., arXiv:2010.07168). So a metal's formation energy can be about 0.1 eV too high for each Sn atom, as our fit to measured intermetallics also finds, with a wide scatter. That changes its energy above the hull only where elemental Sn is a competing phase."], "values": {"formation_energy_eV_per_atom": -0.412, "energy_above_hull_meV_per_atom": 129, "cohesive_energy_eV_per_atom": 3.65, "band_gap_eV": 0.0, "states_at_fermi_level_per_eV_per_atom": 0.43, "unenhanced_sommerfeld_coefficient_mJ_per_K2_per_mol_of_atoms": 1.02, "density_g_per_cm3": 8.41, "volume_Å3_per_atom": 23.37, "magnetic_order": "none", "formation_energy_with_spin_orbit_eV_per_atom": -0.412, "band_gap_with_spin_orbit_eV": 0.0, "states_at_fermi_level_with_spin_orbit_per_eV_per_atom": 0.43, "dimensions_of_bonding": 3, "is_polar": false, "nearest_neighbours_Å": {"Ag–Sn": 3.12, "La–Ag": 3.12}, "neighbours": {"La": "8 Ag at 3.12 Å and 6 Sn at 3.60 Å", "Ag": "4 La at 3.12 Å, 4 Sn at 3.12 Å and 6 Ag at 3.60 Å", "Sn": "8 Ag at 3.12 Å and 6 La at 3.60 Å"}, "lowest_mixture_of_other_formulas": [{"formula": "LaAgSn", "space_group": "P6_3mc", "share_of_atoms": 0.75, "formation_energy_eV_per_atom": -0.722, "structure_is_by_analogy": true}, {"formula": "Ag", "share_of_atoms": 0.25}], "energy_above_that_mixture_meV_per_atom": 129}, "structure": {"cell": {"a": 7.204}, "sites": [["La", "4a", 0, 0, 0], ["Ag", "8c", 0.25, 0.25, 0.25], ["Sn", "4b", 0.5, 0.5, 0.5]], "relaxed_in": "r²SCAN", "before_relaxation": {"source": "a calculated one from the Materials Project", "space_group": "Fm-3m", "cell": {"a": 7.269}, "sites": [["La", "4a", 0, 0, 0], ["Ag", "8c", 0.25, 0.25, 0.25], ["Sn", "4b", 0.5, 0.5, 0.5]]}}, "notes_on_the_results": {"notes": ["No lower state came from starting with parallel spins."]}, "run_times": {"relaxation_and_ground_state": ["The learned potential PET-MAD, first guess at the structure, which DFT may not use (4 atoms): 14 s on 4 vCPUs (AMD EPYC).", "r²SCAN single point, 4 runs (4 atoms): from 4 s (7×7×7 k-mesh, light settings) to 6 s (7×7×7 k-mesh, spin-polarised, light settings) on 4 vCPUs (AMD EPYC), summing to 21 s.", "r²SCAN relaxation, 2 runs (4 atoms, 4 steps): 8 s (432 k-points) and 14 s (13×13×13 k-mesh) on 4 vCPUs (AMD EPYC).", "r²SCAN single point with band energies (4 atoms, 8×8×8 k-mesh, bands at 96 k-points): 7 s on 4 vCPUs (AMD EPYC).", "r²SCAN single point with density of states (4 atoms, 11×11×11 k-mesh): 11 s on 4 vCPUs (AMD EPYC).", "r²SCAN+SOC single point with density of states (4 atoms, 11×11×11 k-mesh): 9 s on 16 vCPUs (AMD EPYC).", "Together these used 7.4 vCPU-minutes."]}}